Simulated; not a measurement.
{"series": "Core levels of the products of the adsorption of WOCl4 on Ru(0001)", "what_changes": "how the surface is ended", "about": "These values are gathered from the members' own records, and the series may have further members that aren't given here. A pair of members is compared in the methods that have both. The methods disagree on it if two put it in opposite orders, each by more than any stated margin, and it's otherwise too close to tell if one is within that margin. Signs are counted likewise. A percentage is null where the mean size is within the margin. Agreement between methods doesn't show that they're right.", "quantities": [{"quantity": "W 4f7/2 binding energy from the Fermi level, in eV", "methods_and_checks": ["Plane-wave PAW DFT in VASP 6.6.1, as the difference of total energies with and without a core hole, corrected on a surface for the hole's periodic images. Each functional takes the same structure, which r²SCAN+rVV10 in our DFT code relaxed, mostly from a learned potential's proposal. Each element's binding energies are tied to one measured line, so the functionals' agreement on their size shows little, and it's their changes between members that test them. The runs have a frozen core, and on our test molecules r²SCAN's 2p shifts of Al, Si, P and S were on average 6 to 7% larger than all-electron PySCF's, by up to 0.6 eV, and some metals' were off by as large a share or more. A small shift whose initial- and final-state parts nearly cancel can be off by a larger one. A member with unlike atoms of an element gives the sort that its note names. Unless the quantity names an element, that atom can be of another element from one member to the next, as the one that binds comes first. Outside metals each face has its own zero, its vacuum level, so a change of binding energy between faces includes that of their potentials, and spectra wouldn't show it as it stands. Members can differ in their site and coverage, and their own records have the known errors."], "members": [{"member": "bare Ru(0001)", "note": "4f7/2 of W in Cl3OW, bonded to O and 3 Cl, and to 2 Ru of the surface; its sort is unchecked against measurements", "r²SCAN": 32.71, "RPBE": 32.59, "PBEsol": 32.57}, {"member": "Ru(0001), with a quarter layer of O in hcp hollows (2×2)", "note": "4f7/2 of W in Cl3OW, bonded to O and 3 Cl, and to O and Ru of the surface; its sort is unchecked against measurements", "r²SCAN": 32.77, "RPBE": 32.7, "PBEsol": 32.68}], "agreement": {"margin": 0.1, "all methods": {"on_each_member's_sign": {"agree": 2, "disagree": 0}, "on_each_pair's_order": {"agree": 0, "disagree": 0, "too_close_to_tell": 1}}, "RPBE against r²SCAN": {"on_each_member's_sign": {"agree": 2, "disagree": 0}, "on_each_pair's_order": {"agree": 0, "disagree": 0, "too_close_to_tell": 1}, "mean_difference": -0.095, "mean_absolute_difference_as_percent_of_the_mean_size": 0.3, "mean_absolute_difference_in_changes_between_members_as_percent_of_their_mean_size": null}, "PBEsol against r²SCAN": {"on_each_member's_sign": {"agree": 2, "disagree": 0}, "on_each_pair's_order": {"agree": 0, "disagree": 0, "too_close_to_tell": 1}, "mean_difference": -0.115, "mean_absolute_difference_as_percent_of_the_mean_size": 0.4, "mean_absolute_difference_in_changes_between_members_as_percent_of_their_mean_size": null}}}, {"quantity": "shift from free WOCl4's W bonded to O and 4 Cl, in eV", "methods_and_checks": ["Plane-wave PAW DFT in VASP 6.6.1, as the difference of total energies with and without a core hole, corrected on a surface for the hole's periodic images. Each functional takes the same structure, which r²SCAN+rVV10 in our DFT code relaxed, mostly from a learned potential's proposal. Each element's binding energies are tied to one measured line, so the functionals' agreement on their size shows little, and it's their changes between members that test them. The runs have a frozen core, and on our test molecules r²SCAN's 2p shifts of Al, Si, P and S were on average 6 to 7% larger than all-electron PySCF's, by up to 0.6 eV, and some metals' were off by as large a share or more. A small shift whose initial- and final-state parts nearly cancel can be off by a larger one. A member with unlike atoms of an element gives the sort that its note names. Unless the quantity names an element, that atom can be of another element from one member to the next, as the one that binds comes first. Outside metals each face has its own zero, its vacuum level, so a change of binding energy between faces includes that of their potentials, and spectra wouldn't show it as it stands. Members can differ in their site and coverage, and their own records have the known errors."], "members": [{"member": "bare Ru(0001)", "note": "4f7/2 of W in Cl3OW, bonded to O and 3 Cl, and to 2 Ru of the surface; counted from free WOCl4's W bonded to O and 4 Cl; its sort is unchecked against measurements", "r²SCAN": -5.13, "RPBE": -4.95, "PBEsol": -4.67}, {"member": "Ru(0001), with a quarter layer of O in hcp hollows (2×2)", "note": "4f7/2 of W in Cl3OW, bonded to O and 3 Cl, and to O and Ru of the surface; counted from free WOCl4's W bonded to O and 4 Cl; its sort is unchecked against measurements", "r²SCAN": -4.91, "RPBE": -4.69, "PBEsol": -4.43}], "agreement": {"margin": 0.1, "all methods": {"on_each_member's_sign": {"agree": 2, "disagree": 0}, "on_each_pair's_order": {"agree": 1, "disagree": 0}}, "RPBE against r²SCAN": {"on_each_member's_sign": {"agree": 2, "disagree": 0}, "on_each_pair's_order": {"agree": 1, "disagree": 0}, "mean_difference": 0.2, "mean_absolute_difference_as_percent_of_the_mean_size": 4.0, "mean_absolute_difference_in_changes_between_members_as_percent_of_their_mean_size": 18.2}, "PBEsol against r²SCAN": {"on_each_member's_sign": {"agree": 2, "disagree": 0}, "on_each_pair's_order": {"agree": 1, "disagree": 0}, "mean_difference": 0.47, "mean_absolute_difference_as_percent_of_the_mean_size": 9.4, "mean_absolute_difference_in_changes_between_members_as_percent_of_their_mean_size": 9.1}}}, {"quantity": "Cl 2p3/2 binding energy from the Fermi level, in eV", "methods_and_checks": ["Plane-wave PAW DFT in VASP 6.6.1, as the difference of total energies with and without a core hole, corrected on a surface for the hole's periodic images. Each functional takes the same structure, which r²SCAN+rVV10 in our DFT code relaxed, mostly from a learned potential's proposal. Each element's binding energies are tied to one measured line, so the functionals' agreement on their size shows little, and it's their changes between members that test them. The runs have a frozen core, and on our test molecules r²SCAN's 2p shifts of Al, Si, P and S were on average 6 to 7% larger than all-electron PySCF's, by up to 0.6 eV, and some metals' were off by as large a share or more. A small shift whose initial- and final-state parts nearly cancel can be off by a larger one. A member with unlike atoms of an element gives the sort that its note names. Unless the quantity names an element, that atom can be of another element from one member to the next, as the one that binds comes first. Outside metals each face has its own zero, its vacuum level, so a change of binding energy between faces includes that of their potentials, and spectra wouldn't show it as it stands. Members can differ in their site and coverage, and their own records have the known errors."], "members": [{"member": "bare Ru(0001)", "note": "2p3/2 of Cl, bonded to 3 Ru of the surface; its sort is unchecked against measurements", "r²SCAN": 198.86, "RPBE": 198.93, "PBEsol": 198.99}, {"member": "Ru(0001), with a quarter layer of O in hcp hollows (2×2)", "note": "2p3/2 of Cl, bonded to 3 Ru of the surface; its sort is unchecked against measurements", "r²SCAN": 198.41, "RPBE": 198.51, "PBEsol": 198.58}], "agreement": {"margin": 0.1, "all methods": {"on_each_member's_sign": {"agree": 2, "disagree": 0}, "on_each_pair's_order": {"agree": 1, "disagree": 0}}, "RPBE against r²SCAN": {"on_each_member's_sign": {"agree": 2, "disagree": 0}, "on_each_pair's_order": {"agree": 1, "disagree": 0}, "mean_difference": 0.085, "mean_absolute_difference_as_percent_of_the_mean_size": 0.0, "mean_absolute_difference_in_changes_between_members_as_percent_of_their_mean_size": 6.7}, "PBEsol against r²SCAN": {"on_each_member's_sign": {"agree": 2, "disagree": 0}, "on_each_pair's_order": {"agree": 1, "disagree": 0}, "mean_difference": 0.15, "mean_absolute_difference_as_percent_of_the_mean_size": 0.1, "mean_absolute_difference_in_changes_between_members_as_percent_of_their_mean_size": 8.9}}}, {"quantity": "shift from free WOCl4's Cl bonded to W, in eV", "methods_and_checks": ["Plane-wave PAW DFT in VASP 6.6.1, as the difference of total energies with and without a core hole, corrected on a surface for the hole's periodic images. Each functional takes the same structure, which r²SCAN+rVV10 in our DFT code relaxed, mostly from a learned potential's proposal. Each element's binding energies are tied to one measured line, so the functionals' agreement on their size shows little, and it's their changes between members that test them. The runs have a frozen core, and on our test molecules r²SCAN's 2p shifts of Al, Si, P and S were on average 6 to 7% larger than all-electron PySCF's, by up to 0.6 eV, and some metals' were off by as large a share or more. A small shift whose initial- and final-state parts nearly cancel can be off by a larger one. A member with unlike atoms of an element gives the sort that its note names. Unless the quantity names an element, that atom can be of another element from one member to the next, as the one that binds comes first. Outside metals each face has its own zero, its vacuum level, so a change of binding energy between faces includes that of their potentials, and spectra wouldn't show it as it stands. Members can differ in their site and coverage, and their own records have the known errors."], "members": [{"member": "bare Ru(0001)", "note": "2p3/2 of Cl, bonded to 3 Ru of the surface; counted from free WOCl4's Cl bonded to W; its sort is unchecked against measurements", "r²SCAN": -2.1, "RPBE": -2.11, "PBEsol": -1.85}, {"member": "Ru(0001), with a quarter layer of O in hcp hollows (2×2)", "note": "2p3/2 of Cl, bonded to 3 Ru of the surface; counted from free WOCl4's Cl bonded to W; its sort is unchecked against measurements", "r²SCAN": -2.38, "RPBE": -2.37, "PBEsol": -2.13}], "agreement": {"margin": 0.1, "all methods": {"on_each_member's_sign": {"agree": 2, "disagree": 0}, "on_each_pair's_order": {"agree": 1, "disagree": 0}}, "RPBE against r²SCAN": {"on_each_member's_sign": {"agree": 2, "disagree": 0}, "on_each_pair's_order": {"agree": 1, "disagree": 0}, "mean_difference": 0.0, "mean_absolute_difference_as_percent_of_the_mean_size": 0.4, "mean_absolute_difference_in_changes_between_members_as_percent_of_their_mean_size": 7.1}, "PBEsol against r²SCAN": {"on_each_member's_sign": {"agree": 2, "disagree": 0}, "on_each_pair's_order": {"agree": 1, "disagree": 0}, "mean_difference": 0.25, "mean_absolute_difference_as_percent_of_the_mean_size": 11.2, "mean_absolute_difference_in_changes_between_members_as_percent_of_their_mean_size": 0.0}}}, {"quantity": "O 1s binding energy from the Fermi level, in eV", "methods_and_checks": ["Plane-wave PAW DFT in VASP 6.6.1, as the difference of total energies with and without a core hole, corrected on a surface for the hole's periodic images. Each functional takes the same structure, which r²SCAN+rVV10 in our DFT code relaxed, mostly from a learned potential's proposal. Each element's binding energies are tied to one measured line, so the functionals' agreement on their size shows little, and it's their changes between members that test them. The runs have a frozen core, and on our test molecules r²SCAN's 2p shifts of Al, Si, P and S were on average 6 to 7% larger than all-electron PySCF's, by up to 0.6 eV, and some metals' were off by as large a share or more. A small shift whose initial- and final-state parts nearly cancel can be off by a larger one. A member with unlike atoms of an element gives the sort that its note names. Unless the quantity names an element, that atom can be of another element from one member to the next, as the one that binds comes first. Outside metals each face has its own zero, its vacuum level, so a change of binding energy between faces includes that of their potentials, and spectra wouldn't show it as it stands. Members can differ in their site and coverage, and their own records have the known errors."], "members": [{"member": "bare Ru(0001)", "note": "1s of O in Cl3OW, bonded to W, and to Ru of the surface; its sort is unchecked against measurements", "r²SCAN": 530.26, "RPBE": 530.32, "PBEsol": 530.49}, {"member": "Ru(0001), with a quarter layer of O in hcp hollows (2×2)", "note": "1s of O in Cl3OW, bonded to W; its sort is unchecked against measurements", "r²SCAN": 530.07, "RPBE": 530.11, "PBEsol": 530.24}], "agreement": {"margin": 0.1, "all methods": {"on_each_member's_sign": {"agree": 2, "disagree": 0}, "on_each_pair's_order": {"agree": 1, "disagree": 0}}, "RPBE against r²SCAN": {"on_each_member's_sign": {"agree": 2, "disagree": 0}, "on_each_pair's_order": {"agree": 1, "disagree": 0}, "mean_difference": 0.05, "mean_absolute_difference_as_percent_of_the_mean_size": 0.0, "mean_absolute_difference_in_changes_between_members_as_percent_of_their_mean_size": 10.5}, "PBEsol against r²SCAN": {"on_each_member's_sign": {"agree": 2, "disagree": 0}, "on_each_pair's_order": {"agree": 1, "disagree": 0}, "mean_difference": 0.2, "mean_absolute_difference_as_percent_of_the_mean_size": 0.0, "mean_absolute_difference_in_changes_between_members_as_percent_of_their_mean_size": 31.6}}}, {"quantity": "shift from free WOCl4's O bonded to W, in eV", "methods_and_checks": ["Plane-wave PAW DFT in VASP 6.6.1, as the difference of total energies with and without a core hole, corrected on a surface for the hole's periodic images. Each functional takes the same structure, which r²SCAN+rVV10 in our DFT code relaxed, mostly from a learned potential's proposal. Each element's binding energies are tied to one measured line, so the functionals' agreement on their size shows little, and it's their changes between members that test them. The runs have a frozen core, and on our test molecules r²SCAN's 2p shifts of Al, Si, P and S were on average 6 to 7% larger than all-electron PySCF's, by up to 0.6 eV, and some metals' were off by as large a share or more. A small shift whose initial- and final-state parts nearly cancel can be off by a larger one. A member with unlike atoms of an element gives the sort that its note names. Unless the quantity names an element, that atom can be of another element from one member to the next, as the one that binds comes first. Outside metals each face has its own zero, its vacuum level, so a change of binding energy between faces includes that of their potentials, and spectra wouldn't show it as it stands. Members can differ in their site and coverage, and their own records have the known errors."], "members": [{"member": "bare Ru(0001)", "note": "1s of O in Cl3OW, bonded to W, and to Ru of the surface; counted from free WOCl4's O bonded to W; its sort is unchecked against measurements", "r²SCAN": -3.54, "RPBE": -3.48, "PBEsol": -3.2}, {"member": "Ru(0001), with a quarter layer of O in hcp hollows (2×2)", "note": "1s of O in Cl3OW, bonded to W; counted from free WOCl4's O bonded to W; its sort is unchecked against measurements", "r²SCAN": -3.57, "RPBE": -3.53, "PBEsol": -3.33}], "agreement": {"margin": 0.1, "all methods": {"on_each_member's_sign": {"agree": 2, "disagree": 0}, "on_each_pair's_order": {"agree": 0, "disagree": 0, "too_close_to_tell": 1}}, "RPBE against r²SCAN": {"on_each_member's_sign": {"agree": 2, "disagree": 0}, "on_each_pair's_order": {"agree": 0, "disagree": 0, "too_close_to_tell": 1}, "mean_difference": 0.05, "mean_absolute_difference_as_percent_of_the_mean_size": 1.4, "mean_absolute_difference_in_changes_between_members_as_percent_of_their_mean_size": null}, "PBEsol against r²SCAN": {"on_each_member's_sign": {"agree": 2, "disagree": 0}, "on_each_pair's_order": {"agree": 0, "disagree": 0, "too_close_to_tell": 1}, "mean_difference": 0.29, "mean_absolute_difference_as_percent_of_the_mean_size": 8.2, "mean_absolute_difference_in_changes_between_members_as_percent_of_their_mean_size": null}}}, {"quantity": "shift from the substrate's own line, of a surface atom that the species has changed, in eV", "methods_and_checks": ["Plane-wave PAW DFT in VASP 6.6.1, as the difference of total energies with and without a core hole, corrected on a surface for the hole's periodic images. Each functional takes the same structure, which r²SCAN+rVV10 in our DFT code relaxed, mostly from a learned potential's proposal. Each element's binding energies are tied to one measured line, so the functionals' agreement on their size shows little, and it's their changes between members that test them. The runs have a frozen core, and on our test molecules r²SCAN's 2p shifts of Al, Si, P and S were on average 6 to 7% larger than all-electron PySCF's, by up to 0.6 eV, and some metals' were off by as large a share or more. A small shift whose initial- and final-state parts nearly cancel can be off by a larger one. A member with unlike atoms of an element gives the sort that its note names. Unless the quantity names an element, that atom can be of another element from one member to the next, as the one that binds comes first. Outside metals each face has its own zero, its vacuum level, so a change of binding energy between faces includes that of their potentials, and spectra wouldn't show it as it stands. Members can differ in their site and coverage, and their own records have the known errors."], "members": [{"member": "bare Ru(0001)", "note": "3d5/2 of surface Ru bonded to 9 Ru, and to O of the species; its sort is unchecked against measurements", "r²SCAN": -0.07, "RPBE": -0.07, "PBEsol": -0.05}, {"member": "Ru(0001), with a quarter layer of O in hcp hollows (2×2)", "note": "3d5/2 of surface Ru bonded to 9 Ru, and to Cl of the species; its sort is unchecked against measurements", "r²SCAN": -0.34, "RPBE": -0.31, "PBEsol": -0.28}], "agreement": {"margin": 0.1, "all methods": {"on_each_member's_sign": {"agree": 1, "disagree": 0, "too_close_to_tell": 1}, "on_each_pair's_order": {"agree": 1, "disagree": 0}}, "RPBE against r²SCAN": {"on_each_member's_sign": {"agree": 1, "disagree": 0, "too_close_to_tell": 1}, "on_each_pair's_order": {"agree": 1, "disagree": 0}, "mean_difference": 0.015, "mean_absolute_difference_as_percent_of_the_mean_size": 7.3, "mean_absolute_difference_in_changes_between_members_as_percent_of_their_mean_size": 11.1}, "PBEsol against r²SCAN": {"on_each_member's_sign": {"agree": 1, "disagree": 0, "too_close_to_tell": 1}, "on_each_pair's_order": {"agree": 1, "disagree": 0}, "mean_difference": 0.04, "mean_absolute_difference_as_percent_of_the_mean_size": 19.5, "mean_absolute_difference_in_changes_between_members_as_percent_of_their_mean_size": 14.8}}}]}